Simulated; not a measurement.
{"formula": "Bi2TeO6", "space_group": "Cmce", "property": "Raman spectrum", "method": {"name": "harmonic modes at Γ, from force constants, Born charges and Raman tensors by perturbation theory in r²SCAN, with Placzek's formula for a powder's areas at 532 nm and 300 K, off resonance", "program": "The DFT code, with our own scripts for the modes, their symmetries and their areas", "known_error": "In our tests on 40 insulators, half of 110 measured Raman lines were met within 1.4%, and nine in ten within 7%; none of those crystals had an imaginary mode at Γ."}, "notes": ["Strongest means of largest area. Widths aren't calculated, and a narrow line may stand taller.", "A mode whose frequency is imaginary or zero has no Raman strength.", "A negative frequency is an imaginary one.", "Wavevectors q are in the reciprocal axes of the conventional cell. After ≡ comes the shortest equivalent one.", "The vibrations are calculated without spin–orbit coupling, which can shift them with such heavy atoms.", "The remaining notes are on the crystal's structure and ground state.", "A real form can lie above another if it is made at high pressure or temperature. DFT can also misrank two forms, as r²SCAN puts rutile above anatase, and hcp Co above bcc."], "caution": "Some of these results are doubtful; see the notes after them.", "structure": {"cell": {"a": 5.387, "b": 16.665, "c": 5.386}, "sites": [["Bi", "8f", 0, 0.1729, 0.4869], ["Te", "4a", 0, 0, 0], ["O", "8e", 0.25, 0.2483, 0.25], ["O", "8e", 0.25, 0.4721, 0.25], ["O", "8f", 0, 0.1094, 0.0778]], "relaxed_in": "r²SCAN", "starting_structure": "a calculated one from the Materials Project"}, "values": {"lines_allowed_by_symmetry": 24, "strongest_line_cm-1": null, "strongest_line_percent_of_area": null, "strongest_line_efficiency_1e-9_per_cm_per_sr": null, "total_efficiency_1e-9_per_cm_per_sr": null, "lines": [{"frequency_cm-1": -112, "symmetry": "B1g", "area_percent_of_strongest": null, "kinetic_energy_and_motion": "O 100%"}, {"frequency_cm-1": 69, "symmetry": "B1g", "area_percent_of_strongest": null, "kinetic_energy_and_motion": "Bi 99%"}, {"frequency_cm-1": 70, "symmetry": "B3g", "area_percent_of_strongest": null, "kinetic_energy_and_motion": "Bi 100%"}, {"frequency_cm-1": 95, "symmetry": "Ag", "area_percent_of_strongest": null, "kinetic_energy_and_motion": "Bi 99%"}, {"frequency_cm-1": 103, "symmetry": "B3g", "area_percent_of_strongest": null, "kinetic_energy_and_motion": "Bi 99%"}, {"frequency_cm-1": 130, "symmetry": "B2g", "area_percent_of_strongest": null, "kinetic_energy_and_motion": "O 72%, Bi 28%"}, {"frequency_cm-1": 170, "symmetry": "Ag", "area_percent_of_strongest": null, "kinetic_energy_and_motion": "Bi 95%"}, {"frequency_cm-1": 172, "symmetry": "B2g", "area_percent_of_strongest": null, "kinetic_energy_and_motion": "Bi 72%, O 28%"}, {"frequency_cm-1": 191, "symmetry": "Ag", "area_percent_of_strongest": null, "kinetic_energy_and_motion": "O 96%"}, {"frequency_cm-1": 247, "symmetry": "B1g", "area_percent_of_strongest": null, "kinetic_energy_and_motion": "O 100%"}, {"frequency_cm-1": 262, "symmetry": "B1g", "area_percent_of_strongest": null, "kinetic_energy_and_motion": "O 99%"}, {"frequency_cm-1": 303, "symmetry": "B3g", "area_percent_of_strongest": null, "kinetic_energy_and_motion": "O 100%"}, {"frequency_cm-1": 325, "symmetry": "Ag", "area_percent_of_strongest": null, "kinetic_energy_and_motion": "O 98%"}, {"frequency_cm-1": 370, "symmetry": "B3g", "area_percent_of_strongest": null, "kinetic_energy_and_motion": "O 100%"}, {"frequency_cm-1": 393, "symmetry": "B2g", "area_percent_of_strongest": null, "kinetic_energy_and_motion": "O 100%"}, {"frequency_cm-1": 414, "symmetry": "B2g", "area_percent_of_strongest": null, "kinetic_energy_and_motion": "O 100%"}, {"frequency_cm-1": 422, "symmetry": "Ag", "area_percent_of_strongest": null, "kinetic_energy_and_motion": "O 100%"}, {"frequency_cm-1": 476, "symmetry": "B3g", "area_percent_of_strongest": null, "kinetic_energy_and_motion": "O 100%"}, {"frequency_cm-1": 478, "symmetry": "B1g", "area_percent_of_strongest": null, "kinetic_energy_and_motion": "O 100%"}, {"frequency_cm-1": 548, "symmetry": "B3g", "area_percent_of_strongest": null, "kinetic_energy_and_motion": "O 99%"}, {"frequency_cm-1": 613, "symmetry": "B1g", "area_percent_of_strongest": null, "kinetic_energy_and_motion": "O 100%; stretches Te–O"}, {"frequency_cm-1": 624, "symmetry": "B3g", "area_percent_of_strongest": null, "kinetic_energy_and_motion": "O 100%; stretches Te–O"}, {"frequency_cm-1": 717, "symmetry": "Ag", "area_percent_of_strongest": null, "kinetic_energy_and_motion": "O 100%; stretches Te–O"}, {"frequency_cm-1": 810, "symmetry": "B3g", "area_percent_of_strongest": null, "kinetic_energy_and_motion": "O 100%; stretches Te–O"}], "optical_modes_by_where_symmetry_allows_them": {"Raman": "6Ag + 6B1g + 4B2g + 8B3g", "infrared": "9B1u + 7B2u + 6B3u", "neither Raman nor infrared": "5Au"}, "mean_electronic_permittivity": 5.42}, "ground_state": {"method": "r²SCAN", "program": "dft", "energy_above_hull_meV_per_atom": 8, "magnetic_order": "none"}, "notes_on_the_results": {"notes": ["By the unsettled areas, the line of largest area above 50 cm⁻¹, at 717 cm⁻¹ and of symmetry Ag, has an efficiency of 971 × 10⁻⁹ per cm and steradian, and 46% of the area of all the lines above 50 cm⁻¹. Together, they have 2092 in the same unit.", "No strongest line or area counts as a value, since the structure is unstable as calculated.", "With a least direct gap of only 2.06 eV in r²SCAN, the Raman strengths are rough, and in our test a gap of 1.2 eV gave ZnO the wrong strongest line. They grow fast as a gap narrows, so any error in the gap shows in them, and a laser of 2.33 eV that is near the real gap, or above it, gives other strengths, by resonance.", "An imaginary frequency means that in r²SCAN the crystal would distort along that vibration. Moving the atoms along the vibration at 112i cm⁻¹ would lower the space group to P2_1/c.", "An imaginary mode, B3u at 25i cm⁻¹, isn't Raman-active, and so isn't among the lines.", "Its harmonic spectrum, by frozen waves, has a mode of 112i cm⁻¹ at the zone-boundary point q = (1, 0, 0) ≡ (0, 1, 0), so the crystal may distort at 0 K, and all of this is for the undistorted structure.", "The remaining notes are on the crystal's structure and ground state.", "The crystal lies 8 meV per atom above another structure of this formula, one from our own calculations in space group P2_1/c.", "Without spin–orbit coupling, a wide gap in r²SCAN of an oxide of Bi is typically within about 10% of the measured edge of absorption."]}, "run_times": {"this_property": ["r²SCAN DFPT Γ-point phonons, permittivity and Born charges with their ground state (18 atoms, 75 k-points, 75-point k-mesh for the density and further k-points of its own for the field's response): 50 s on 16 vCPUs (AMD EPYC).", "r²SCAN DFPT Raman tensors and χ⁽²⁾ with their ground state (18 atoms, 36 k-points, 36-point k-mesh for the density and further k-points of its own for the field's response): 84 s on 16 vCPUs (AMD EPYC).", "Together these used 36 vCPU-minutes."]}}